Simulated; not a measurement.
{"formula": "Si3N4", "space_group": "P31c", "property": "a dopant's or impurity's charge states, levels and formation energy", "of": {"defect": "H on N's site", "site": ["N", "2a", 0, 0, 0.2929]}, "series": ["Guests on N's site in Si3N4 (P31c)", "H on N's site in different crystals"], "results": {"r²SCAN": {"method": {"name": "r²SCAN supercell at one k-point, searched from several starting structures in PBEsol, corrected for its size, and set against HSE06's band edges, with the energies of the states that are stable or nearly so from a larger supercell of 168 atoms", "program": "VASP 6.6.1 for the supercells and the alignment of the band edges, and our DFT code for the host's permittivities, gap in HSE06 and competing phases, with our own scripts for the search, the relaxations and the size correction", "known_error": "As it's run here, against 16 measured levels of s and p elements on a site (12 in Si or Ge), this method was 0.09 eV off on average, or 7% of the gap (34% at worst), where guessing mid-gap is 31% off. That passed our mark. It gave no value for 2 more. The tests of the method as it's run here weren't blind: the calculation, and our rules for which values count, were refined after results on those cases had been seen, though nothing was fitted to them. Formation energies were checked only for 8 interstitial 3d metals in Si, and were 0.43 eV (16%) from measured ones on average, and mostly too low.", "formation_energies": "They are VASP's, all lowered by 0.14 eV, which is our DFT code's difference from it on single points at a charge of 0, each with its own elements. That is because VASP's PAW files here are lighter."}, "values": {"host_band_gap_in_HSE06_eV": 6.13, "stable_charges": [2, 0, -1, -2, -4], "further_charges_may_be_stable": true, "transition_levels": [{"charges": "+2/0", "above_valence_band_eV": 1.73, "below_conduction_band_eV": 4.4}, {"charges": "0/-1", "above_valence_band_eV": 4.26, "below_conduction_band_eV": 1.87}, {"charges": "-1/-2", "above_valence_band_eV": 4.33, "below_conduction_band_eV": 1.8}, {"charges": "-2/-4", "above_valence_band_eV": 5.9, "below_conduction_band_eV": 0.23}], "formation_energy_with_fermi_level_at_valence_band_top_eV": {"+2": 0.34, "+1": 2.07, "0": 3.79, "-1": 8.05, "-2": 12.38, "-3": 18.46, "-4": 24.18}, "formation_energy_with_fermi_level_in_mid_gap_eV": 3.79, "growth_for_these_energies": {"favours_the_defect": "most", "chemical_potentials_from_elements_at_0_K_eV": {"H": -0.71, "N": -2.23}, "in_equilibrium_with": ["H₂ gas at 1000 K and 1 bar", "elemental Si"]}, "unpaired_electrons": {"+2": 0, "0": 0, "-1": 1, "-2": 0, "-4": 0}, "capture_of_a_carrier": {"charge_before": -1, "captures": "hole", "zero_phonon_line_eV": 4.26, "relaxation_energy_eV": 1.07, "mean_phonon_energy_meV": 89, "huang_rhys_factor": 12.0, "classical_barrier_to_nonradiative_capture_eV": 2.39, "emission_peak_if_radiative_eV": 3.19, "emission_width_at_300_K_eV": 0.75}}, "bader_charges": {"method": "Bader's partition of r²SCAN's density in our DFT code, on VASP's structures and spins, in units of e. They are usually much smaller than formal charges.", "by_the_cell's_charge": {"+2": {"guest": -0.67, "atom_that_it_replaces": -2.42, "nearest_neighbours": [{"element": "Si", "count": 3, "mean_charge": 3.06, "in_the_perfect_crystal": 3.22}]}, "0": {"guest": -0.78, "atom_that_it_replaces": -2.42, "nearest_neighbours": [{"element": "Si", "count": 1, "mean_charge": 3.13, "in_the_perfect_crystal": 3.22}]}, "−1": {"guest": -0.82, "atom_that_it_replaces": -2.42, "nearest_neighbours": [{"element": "Si", "count": 2, "mean_charge": 2.64, "in_the_perfect_crystal": 3.22}]}, "−2": {"guest": -0.77, "atom_that_it_replaces": -2.42, "nearest_neighbours": [{"element": "Si", "count": 2, "mean_charge": 2.31, "in_the_perfect_crystal": 3.22}]}, "−4": {"guest": -0.76, "atom_that_it_replaces": -2.42, "nearest_neighbours": [{"element": "Si", "count": 1, "mean_charge": 2.34, "in_the_perfect_crystal": 3.22}]}}}, "second_code": {"method": "Our DFT code repeated the stable states in r²SCAN as single points on VASP's structures and spins, with its own PAW files and its own energies of the elements. It then searched each for a lower electronic state, with the spin free and the atoms held. The structures, the band edges, any change in a larger supercell and any hydrogen-like estimate are taken from the first calculation, so those aren't checked.", "levels_above_valence_band": {"(+2/0)": {"VASP_eV": 1.73, "dft_eV": 1.75, "difference_as_percent_of_the_gap": 0.4}, "(0/−1)": {"VASP_eV": 4.26, "dft_eV": 4.27, "difference_as_percent_of_the_gap": 0.1}, "(−1/−2)": {"VASP_eV": 4.33, "dft_eV": 4.31, "difference_as_percent_of_the_gap": -0.3}, "(−2/−4)": {"VASP_eV": 5.9, "dft_eV": 5.87, "difference_as_percent_of_the_gap": -0.6}}, "formation_energy_from_the_elements_in_mid_gap": {"VASP_eV": 5.44, "dft_eV": 5.31, "difference_as_percent": -2.5}, "search_by_charge": {"+2": "It found no state more than 0.05 eV lower.", "0": "It found no state more than 0.05 eV lower.", "−1": "It found no state more than 0.05 eV lower.", "−2": "It found no state more than 0.05 eV lower.", "−4": "It found no state more than 0.05 eV lower."}}, "g0w0": {"method": "Our DFT code ran G₀W₀ from r²SCAN, without spin–orbit coupling, on the host's own cell, with a k-mesh of 3×2×2, and on the defect's closed shells, with the supercell's 84 sites and one k-point. A closed shell's quasiparticle gives the level with the atoms held, and our own code corrects that for the cell's size, taking its charge as a point. VASP's energy of the relaxation that follows is added where an electron leaves, and subtracted where one arrives. A level that takes several electrons at once is the mean of its steps. These levels weren't converged in the cell's size or checked against measurements, and a d or f level can depend strongly on the functional from which G₀W₀ starts.", "host's_gap_eV": 6.94, "levels": {"(+2/0)": {"r²SCAN's_level_as_percent_of_HSE06's_gap": 28, "G₀W₀'s_level_above_its_valence_band_eV": 1.92, "as_percent_of_its_gap": 28, "steps": [{"from_charge": 2, "to_charge": 1, "G₀W₀'s_level_with_the_atoms_held_eV": 3.23, "r²SCAN's_relaxation_energy_eV": 1.13, "change_in_a_larger_supercell_eV": -0.01}, {"from_charge": 0, "to_charge": 1, "G₀W₀'s_level_with_the_atoms_held_eV": 0.62, "r²SCAN's_relaxation_energy_eV": 1.18, "change_in_a_larger_supercell_eV": -0.06}]}, "(0/−1)": {"r²SCAN's_level_as_percent_of_HSE06's_gap": 70, "G₀W₀'s_level_above_its_valence_band_eV": 4.65, "as_percent_of_its_gap": 67, "steps": [{"from_charge": 0, "to_charge": -1, "G₀W₀'s_level_with_the_atoms_held_eV": 5.59, "r²SCAN's_relaxation_energy_eV": 1.01, "change_in_a_larger_supercell_eV": 0.07}]}, "(−1/−2)": {"r²SCAN's_level_as_percent_of_HSE06's_gap": 71, "G₀W₀'s_level_above_its_valence_band_eV": 4.54, "as_percent_of_its_gap": 65, "steps": [{"from_charge": -2, "to_charge": -1, "G₀W₀'s_level_with_the_atoms_held_eV": 3.53, "r²SCAN's_relaxation_energy_eV": 1.03, "change_in_a_larger_supercell_eV": -0.03}]}, "(−2/−4)": {"r²SCAN's_level_as_percent_of_HSE06's_gap": 96, "G₀W₀'s_level_above_its_valence_band_eV": 6.29, "as_percent_of_its_gap": 91, "steps": [{"from_charge": -2, "to_charge": -3, "G₀W₀'s_level_with_the_atoms_held_eV": 7.66, "r²SCAN's_relaxation_energy_eV": 1.11, "change_in_a_larger_supercell_eV": 0.04}, {"from_charge": -4, "to_charge": -3, "G₀W₀'s_level_with_the_atoms_held_eV": 4.67, "r²SCAN's_relaxation_energy_eV": 1.19, "change_in_a_larger_supercell_eV": 0.12}]}}}}, "HSE06": {"method": {"name": "HSE06 supercell at one k-point, with the atoms relaxed from where r²SCAN left them after a search in PBEsol, and corrected for its size, with r²SCAN's changes of energy in a larger supercell of 168 atoms", "program": "Our DFT code, after the semilocal runs in VASP 6.6.1, with our own scripts for the search, the relaxations and the size correction", "known_error": "As it's run here, against 18 measured levels of s and p elements on a site (13 in Si or Ge), this method was 0.08 eV off on average, or 9% of the gap (36% at worst), and mostly too high, where guessing mid-gap is 32% off. That passed our mark. The tests of the method as it's run here weren't blind: the calculation, and our rules for which values count, were refined after results on those cases had been seen, though nothing was fitted to them."}, "values": {"host_band_gap_eV": 6.13, "stable_charges": [2, 0, -2, -4], "further_charges_may_be_stable": true, "transition_levels": [{"charges": "+2/0", "above_valence_band_eV": 1.64, "below_conduction_band_eV": 4.49}, {"charges": "0/-2", "above_valence_band_eV": 4.21, "below_conduction_band_eV": 1.92}, {"charges": "-2/-4", "above_valence_band_eV": 5.75, "below_conduction_band_eV": 0.38}]}}, "DD-RSH-CAM": {"method": {"name": "DD-RSH-CAM supercell at one k-point, with the atoms relaxed from where r²SCAN left them after a search in PBEsol, and corrected for its size, with r²SCAN's changes of energy in a larger supercell of 168 atoms", "program": "Our DFT code, after the semilocal runs in VASP 6.6.1, with our own scripts for the search, the relaxations and the size correction", "known_error": "As it's run here, against 16 measured levels of s and p elements on a site (13 in Si or Ge), this method was 0.10 eV off on average, or 10% of the gap (42% at worst), and mostly too high, where guessing mid-gap is 31% off. That passed our mark. It gave no value for 2 more. The tests of the method as it's run here weren't blind: the calculation, and our rules for which values count, were refined after results on those cases had been seen, though nothing was fitted to them."}, "values": {"host_band_gap_eV": 7.26, "stable_charges": [2, 0, -1, -2, -4], "further_charges_may_be_stable": true, "transition_levels": [{"charges": "+2/0", "above_valence_band_eV": 2.33, "below_conduction_band_eV": 4.93}, {"charges": "0/-1", "above_valence_band_eV": 4.94, "below_conduction_band_eV": 2.33}, {"charges": "-1/-2", "above_valence_band_eV": 4.97, "below_conduction_band_eV": 2.29}, {"charges": "-2/-4", "above_valence_band_eV": 6.46, "below_conduction_band_eV": 0.8}]}}}, "agreement": "The functionals r²SCAN, HSE06 and DD-RSH-CAM agree that this defect can turn positive (a donor level) or negative (an acceptor level), but not on its charges: in r²SCAN and DD-RSH-CAM it is stable at a charge of +2, 0, −1, −2 and −4; in HSE06 at +2, 0, −2 and −4. A level counts here however deep it is, and needn't dope the crystal. Further charges may be stable in each. Of the levels that can be compared, (−2/−4) differs most: r²SCAN, HSE06 and DD-RSH-CAM put it 96%, 94% and 89% of the way up their gaps, and differ by 7% of the gap. These results aren't independent: the hybrids start from r²SCAN's structures and spins, or from each other's, and try no other charge, and r²SCAN takes HSE06's band edges.", "formation_energy_from_the_elements_in_mid_gap": {"about": "The guest comes from its element at 0 K, and any atom that it replaces returns to its own, so no compound limits their chemical potentials. The Fermi level is in the middle of HSE06's gap, and each method has its own lowest charge there. The elements have r²SCAN's structures and magnetic orders in each method, but for weak moments and moves worth under 0.05 eV, and any change that r²SCAN found in a larger supercell is added in each. Unless it's noted otherwise, the r²SCAN and rev-vdW-DF2 values are VASP's, shifted by our DFT code's difference from it on single points in r²SCAN. The HSE06 value comes from the same code and supercells as its levels, with no dispersion forces. The rev-vdW-DF2 value comes from single points in VASP on r²SCAN's structures and spins, at each charge within 0.5 eV of the lowest in r²SCAN. HSE06's and rev-vdW-DF2's formation energies haven't been checked against measurements.", "r²SCAN": {"program": "VASP, shifted towards our DFT code", "charge": 0, "energy_eV": 5.31}, "HSE06": {"program": "our DFT code", "charge": 0, "energy_eV": 5.14, "by_charge_with_fermi_level_at_valence_band_top_eV": {"+2": 1.86, "0": 5.14, "−2": 13.55, "−4": 25.06}}, "rev-vdW-DF2": {"program": "VASP, shifted towards our DFT code", "charge": 0, "energy_eV": 4.93}, "agreement": {"on_the_sign": "they agree", "spread_eV": 0.38, "spread_as_percent_of_the_mean_size": 7}}, "explaining_quantities": {"about": "These are for the first supercell, and the charges that came out stable, except those whose energy is only an estimate. Each functional relaxes from the last one's structure, and stops once it's predicted to gain under 8 meV more (16 in r²SCAN, after its first step), so distances may be a few hundredths of an Å off its own minimum, or still the last one's. One k-point can split bonds that should be equal, by as much as 6% for a soft centre in a narrow gap, and so a splitting of that size doesn't show a real distortion. A guest's move off its site may be false too. Orbitals are Kohn–Sham ones at the supercell's one k-point, which misses the band edges, and count from that functional's own valence-band top with no correction for the cell's charge, so they aren't transition levels. The nearest atoms needn't all be bonded.", "host_band_edges_on_r²SCAN's_structure_with_the_mean_potentials_aligned": {"r²SCAN": {"valence_band_top_eV": 0.0, "conduction_band_bottom_eV": 5.33}, "HSE06": {"valence_band_top_eV": -0.71, "conduction_band_bottom_eV": 5.42}}, "host_static_permittivity_in_r²SCAN_principal_values": [7.6, 7.8, 7.8], "r²SCAN": {"moments_and_shares": "within VASP's atomic spheres", "nearest_atoms_of_the_replaced_atom_Å": {"Si": [1.73, 1.73, 1.73]}, "by_charge": {"+2": {"nearest_atoms_Å": {"Si": [1.92, 1.97, 1.99]}, "guest_off_its_site_Å": 0.03, "largest_move_of_a_host_atom_Å": 0.24, "the_cell's_moment_μB": 0, "highest_filled_orbital": {"eV": -0.34, "percent_on_the_guest": 0}, "lowest_empty_orbital": {"eV": 2.43, "percent_on_the_guest": 3}}, "0": {"nearest_atoms_Å": {"Si": [1.41, 1.98, 2.24]}, "guest_off_its_site_Å": 0.67, "largest_move_of_a_host_atom_Å": 0.31, "the_cell's_moment_μB": 0, "highest_filled_orbital": {"eV": 0.57, "percent_on_the_guest": 9}, "lowest_empty_orbital": {"eV": 3.94, "percent_on_the_guest": 1}}, "-1": {"nearest_atoms_Å": {"Si": [1.45, 1.73], "N": [2.32]}, "guest_off_its_site_Å": 0.85, "largest_move_of_a_host_atom_Å": 0.3, "the_cell's_moment_μB": 1, "moment_on_the_guest_μB": 0.01, "highest_filled_orbital": {"eV": 2.68, "percent_on_the_guest": 3}, "lowest_empty_orbital": {"eV": 4.08, "percent_on_the_guest": 3}}, "-2": {"nearest_atoms_Å": {"Si": [1.53, 1.66], "N": [2.17]}, "guest_off_its_site_Å": 1.18, "largest_move_of_a_host_atom_Å": 0.31, "the_cell's_moment_μB": 0, "highest_filled_orbital": {"eV": 2.43, "percent_on_the_guest": 1}, "lowest_empty_orbital": {"eV": 5.19, "percent_on_the_guest": 1}}, "-4": {"nearest_atoms_Å": {"Si": [1.51, 1.93, 2.08]}, "guest_off_its_site_Å": 1.44, "largest_move_of_a_host_atom_Å": 0.93, "the_cell's_moment_μB": 0, "highest_filled_orbital": {"eV": 2.66, "percent_on_the_guest": 0}, "lowest_empty_orbital": {"eV": 5.22, "percent_on_the_guest": 0}}}}, "HSE06": {"moments_and_shares": "Hirshfeld's and Voronoi's, in our DFT code", "nearest_atoms_of_the_replaced_atom_Å": {"Si": [1.73, 1.73, 1.73]}, "by_charge": {"+2": {"no_atom_moved_in_this_functional": true, "nearest_atoms_Å": {"Si": [1.92, 1.97, 1.99]}, "guest_off_its_site_Å": 0.03, "largest_move_of_a_host_atom_Å": 0.24, "the_cell's_moment_μB": 0, "highest_filled_orbital": {"eV": -0.34, "percent_on_the_guest": 0}, "lowest_empty_orbital": {"eV": 3.37, "percent_on_the_guest": 23}}, "0": {"nearest_atoms_Å": {"Si": [1.43, 1.97, 2.23]}, "guest_off_its_site_Å": 0.67, "largest_move_of_a_host_atom_Å": 0.32, "the_cell's_moment_μB": 0, "highest_filled_orbital": {"eV": 0.68, "percent_on_the_guest": 15}, "lowest_empty_orbital": {"eV": 4.8, "percent_on_the_guest": 14}}, "-2": {"nearest_atoms_Å": {"Si": [1.53, 1.67], "N": [2.18]}, "guest_off_its_site_Å": 1.17, "largest_move_of_a_host_atom_Å": 0.32, "the_cell's_moment_μB": 0, "highest_filled_orbital": {"eV": 2.6, "percent_on_the_guest": 6}, "lowest_empty_orbital": {"eV": 6.03, "percent_on_the_guest": 9}}, "-4": {"nearest_atoms_Å": {"Si": [1.51, 1.95, 2.08]}, "guest_off_its_site_Å": 1.44, "largest_move_of_a_host_atom_Å": 0.95, "the_cell's_moment_μB": 0, "highest_filled_orbital": {"eV": 2.81, "percent_on_the_guest": 4}, "lowest_empty_orbital": {"eV": 6.0, "percent_on_the_guest": 2}}}}, "DD-RSH-CAM": {"moments_and_shares": "Hirshfeld's and Voronoi's, in our DFT code", "nearest_atoms_of_the_replaced_atom_Å": {"Si": [1.73, 1.73, 1.73]}, "by_charge": {"+2": {"nearest_atoms_Å": {"Si": [1.94, 1.99, 2.01]}, "guest_off_its_site_Å": 0.03, "largest_move_of_a_host_atom_Å": 0.26, "the_cell's_moment_μB": 0, "highest_filled_orbital": {"eV": -0.35, "percent_on_the_guest": 0}, "lowest_empty_orbital": {"eV": 4.56, "percent_on_the_guest": 23}}, "0": {"nearest_atoms_Å": {"Si": [1.42, 2.0, 2.26]}, "guest_off_its_site_Å": 0.68, "largest_move_of_a_host_atom_Å": 0.33, "the_cell's_moment_μB": 0, "highest_filled_orbital": {"eV": 0.93, "percent_on_the_guest": 15}, "lowest_empty_orbital": {"eV": 5.91, "percent_on_the_guest": 14}}, "-1": {"nearest_atoms_Å": {"Si": [1.45, 1.78], "N": [2.35]}, "guest_off_its_site_Å": 0.82, "largest_move_of_a_host_atom_Å": 0.31, "the_cell's_moment_μB": 1, "moment_on_the_guest_μB": 0.05, "highest_filled_orbital": {"eV": 3.32, "percent_on_the_guest": 14}, "lowest_empty_orbital": {"eV": 6.01, "percent_on_the_guest": 13}}, "-2": {"nearest_atoms_Å": {"Si": [1.52, 1.67], "N": [2.18]}, "guest_off_its_site_Å": 1.15, "largest_move_of_a_host_atom_Å": 0.3, "the_cell's_moment_μB": 0, "highest_filled_orbital": {"eV": 2.92, "percent_on_the_guest": 7}, "lowest_empty_orbital": {"eV": 7.2, "percent_on_the_guest": 9}}, "-4": {"nearest_atoms_Å": {"Si": [1.5, 1.97, 2.08]}, "guest_off_its_site_Å": 1.44, "largest_move_of_a_host_atom_Å": 0.96, "the_cell's_moment_μB": 0, "highest_filled_orbital": {"eV": 3.1, "percent_on_the_guest": 4}, "lowest_empty_orbital": {"eV": 7.16, "percent_on_the_guest": 2}}}}}, "structure": {"host": {"relaxed_in": "r²SCAN", "relaxed_by": "our DFT code", "cell": {"a": 7.753, "c": 5.62}, "sites": [["Si", "6c", 0.082, 0.5124, 0], ["Si", "6c", 0.0863, 0.8328, 0.2922], ["N", "2a", 0, 0, 0.2929], ["N", "2b", "1/3", "2/3", 0.9444], ["N", "6c", 0.0034, 0.6852, 0.0387], ["N", "6c", 0.0456, 0.3902, 0.2727]], "starting_structure": "a calculated one from the Materials Project"}, "defect_in_r²SCAN": {"supercell_vectors_Å": [[3.876, -6.714, 5.62], [-7.753, 0.0, 5.62], [-3.876, -6.714, -5.62]], "the_16_nearest_atoms_from_the_guest_by_charge_Å": {"+2": [["Si", 1.46, -1.24, 0.0], ["Si", 0.32, 1.94, 0.0], ["Si", -1.87, -0.66, 0.0], ["N", -0.02, 0.01, -2.69], ["N", -0.02, 0.01, 2.7], ["N", 1.18, -2.13, 1.38], ["N", 1.23, 2.13, 1.39], ["N", 1.22, -2.12, -1.43], ["N", -2.49, 0.04, 1.39], ["N", 2.83, -0.27, -0.13], ["N", 1.2, 2.16, -1.43], ["N", -2.49, -0.01, -1.43], ["N", -1.7, -2.32, -0.13], ["N", -1.2, 2.63, -0.13], ["Si", 0.27, -1.7, 2.81], ["Si", 1.31, 1.12, 2.81]], "0": [["Si", 0.41, 1.35, -0.01], ["Si", -1.37, -1.42, -0.01], ["Si", 1.2, -1.9, -0.03], ["N", -1.05, 2.21, -0.12], ["N", 1.35, 1.56, 1.4], ["N", 1.33, 1.57, -1.46], ["N", -2.28, -0.66, 1.31], ["N", 0.09, -0.66, 2.66], ["N", -2.26, -0.76, -1.41], ["N", 0.15, -0.65, -2.71], ["N", 2.77, -0.95, -0.15], ["Si", 1.4, 0.47, 2.75], ["Si", -1.49, -0.08, -2.78], ["Si", -1.55, -0.08, 2.76], ["Si", 1.45, 0.49, -2.8], ["Si", -2.21, 2.28, 1.15]], "-1": [["Si", 0.79, 1.21, -0.07], ["Si", -1.01, -1.4, -0.07], ["N", -0.63, 2.23, -0.18], ["Si", 1.66, -1.76, -0.09], ["N", -1.96, -0.72, 1.29], ["N", -1.92, -0.76, -1.5], ["N", 1.75, 1.52, 1.31], ["N", 0.49, -0.68, 2.58], ["N", 1.7, 1.52, -1.52], ["Si", -1.14, -0.11, 2.67], ["N", 0.52, -0.67, -2.79], ["Si", -1.12, -0.1, -2.85], ["Si", -1.81, 2.26, 1.07], ["Si", 1.81, 0.44, 2.66], ["N", -1.21, 1.63, 2.59], ["N", -1.36, -3.13, -0.18]], "-2": [["Si", 0.16, -1.45, -0.45], ["Si", -0.89, 1.34, -0.41], ["N", 1.94, -0.79, -0.6], ["N", 0.12, 1.94, 0.98], ["Si", 0.27, 0.83, 2.28], ["N", -1.03, -0.32, 2.22], ["Si", -2.36, -0.82, -0.5], ["N", 0.13, 1.8, -1.87], ["N", 0.25, -2.51, 0.95], ["Si", 2.62, 0.18, 0.64], ["N", 1.82, 0.01, 2.2], ["Si", -0.71, -2.03, 2.28], ["N", 0.25, -2.49, -1.91], ["Si", 0.31, 0.79, -3.24], ["Si", 1.45, 2.96, 0.71], ["N", -1.0, -0.34, -3.21]], "-4": [["Si", 0.05, -1.13, -1.0], ["Si", -1.0, 1.47, -0.77], ["Si", 0.16, 0.9, 1.87], ["N", -0.02, 2.07, 0.61], ["N", -1.15, -0.22, 1.91], ["N", 1.95, -0.79, -0.91], ["N", 0.1, -2.37, 0.48], ["N", 1.73, 0.12, 1.84], ["Si", 2.54, 0.24, 0.29], ["Si", -2.46, -0.74, -0.87], ["Si", -0.81, -1.92, 1.85], ["Si", 0.2, 0.42, -2.87], ["N", 0.01, 1.97, -2.19], ["N", 2.69, 1.97, -0.02], ["Si", 1.33, 3.05, 0.3], ["Si", -2.77, 0.35, 1.9]]}}}, "notes": {"on all the methods": ["Charges from +2 to −4 were calculated, in a supercell of 84 atoms whose images lie 9.6 Å apart. There, at one mean-value k-point, away from Γ, VASP relaxed 151 defect structures with PBEsol, and then, with r²SCAN, the best at each charge that the defect held. A relaxation stops, often at its first step in the second functional, once it is predicted to gain under 4 meV more in the first or 8 meV in the second (16 after its first step), and that gain is counted. One that runs out of steps may have up to 50 meV left. The size correction (after Kumagai and Oba) uses a static permittivity of 7.6 to 7.8 by axis. Of the structures in PBEsol, 44 began from random distortions on the reported site, at charges of +2, +1, 0, −1, −2, −3 and −4. Where PBEsol left other forms near the best there, the lowest few were relaxed in r²SCAN too. Last, twelve in PBEsol began from the best structure of a nearby charge. That stage, with its finds carried to nearby charges, lowered the first supercell's own state by 0.57 eV at −4. Since the first supercell's size can decide between close structures, two more of them, at charges of +2 and −1, were relaxed in r²SCAN in a larger one too. No clearly lower state came of that. Each of three sites of N had its own search through the charges. The numbers here are for the site N1, on which the defect costs least in r²SCAN, to within 0.05 eV, at a charge of 0. Of the four sites that N has, only three were calculated.", "The levels on the other sites are only for information, and are from r²SCAN's energies in the first supercell, counted from HSE06's valence-band top. On N3 it costs 0.28 eV more in mid-gap, and has (+2/0) at 2.29 eV; (0/−1) at 4.20 eV; (−1/−2) at 4.46 eV; (−2/−3) at 5.61 eV; (−3/−4) at 6.00 eV. On N4 it costs 0.29 eV more in mid-gap, and has (+2/0) at 2.26 eV; (0/−2) at 4.21 eV; (−2/−3) at 5.82 eV; (−3/−4) at 5.96 eV.", "Only the nearest neighbours are listed, so longer bonds may be left out.", "An element's sites are numbered in the order in which the structure lists them.", "Every value leaves out spin–orbit coupling, which in r²SCAN hardly changes the host's gap.", "The host was relaxed with its symmetry kept. On a coarser k-mesh that both codes took, VASP's gap with the supercell's PAW files differs from our DFT code's in HSE06 by +0.006 eV (+0.1%), and in DD-RSH-CAM by +0.043 eV (+0.6%). The conduction-band bottom is set by our DFT code's gap, so depths below it from VASP's cells would change by as much against VASP's own.", "DD-RSH-CAM's share of exact exchange comes from the electronic permittivity in r²SCAN, and wasn't made self-consistent. Fitted to the screening in the random-phase approximation on r²SCAN's bands, its inverse range is 1.46 Å⁻¹.", "The search can still miss a lower structure. In 91 settled defects of a random sample, twelve further random starting structures at each charge that they held lowered the least energy at some Fermi level by over 0.1 eV in 11, in r²SCAN's first supercell. The median of those falls was 0.4 eV (17% of the gap), and the largest 1.9 eV. Counting unstable charges too, 27 of 424 states fell by over 0.1 eV. This record's values include no such further random structures.", "To scale any error here, 0.1 eV is 1.6% of this crystal's gap in HSE06. The tests and other runs of ours that the methods' notes cite mostly used earlier builds of the programs."], "on r²SCAN": ["Aligned by the mean electrostatic potential, HSE06's valence-band top lies 0.71 eV below r²SCAN's, and its conduction-band bottom 0.09 eV above r²SCAN's, whose gap is 5.33 eV with the supercell's settings. Unless it is said below, a deep level stays put while those edges move, so its depth changes by that edge's shift.", "With r²SCAN, VASP also relaxed the states that are stable or nearly so in a larger supercell, of 168 atoms whose images lie 13.4 Å apart, and corrected them likewise. That changed their energies by +0.02 eV at +2, +0.02 eV at +1, −0.04 eV at 0, +0.03 eV at −1, 0.00 eV at −2, +0.04 eV at −3 and +0.17 eV at −4. The results include those changes, while the structures and the relaxation that follows a capture are the first cell's. Any other charge takes the change of the nearest one that was repeated. Counting from the valence-band top, the first cell alone gave (+2/+1) at 1.74 eV; (+1/0) at 1.78 eV; (0/−1) at 4.19 eV; (−1/−2) at 4.35 eV; (−2/−4) at 5.82 eV.", "The level (+2/0) takes more than one electron at once, but there the charge +1 lies 0.01 eV higher, so near that a negative U isn't shown. The level (−2/−4) takes more than one electron at once (negative U), and there the charge −3 lies 0.18 eV higher.", "At a charge of +2, it has 3 Si at 1.92 to 1.99 Å, where N had 3 Si at 1.73 Å. At a charge of 0, it has 1 Si at 1.41 Å, where N had 3 Si at 1.73 Å (of which 2 Si are now 1.98 to 2.24 Å away), and lies 0.7 Å off the site. At a charge of −1, with one unpaired electron and 65% of the atoms' spin on two Si and one N, it has 2 Si at 1.45 to 1.73 Å, where N had 3 Si at 1.73 Å (of which 1 Si is now 2.42 Å away), and lies 0.9 Å off the site. At a charge of −2, it has 2 Si at 1.53 to 1.66 Å, where N had 3 Si at 1.73 Å (of which 1 Si is now 2.55 Å away), and lies 1.2 Å off the site. At a charge of −4, it has 1 Si at 1.51 Å, where N had 3 Si at 1.73 Å (of which 2 Si are now 1.93 to 2.71 Å away), and lies 1.4 Å off the site, and one Si atom has moved 0.9 Å towards the defect's site.", "At a charge of −1 the defect can capture a hole from the valence-band top, which frees 4.26 eV. The atoms then move, by 1.9 amu^½ Å in mass-weighted distance, and give 1.07 eV to phonons, so the emission peaks at 3.19 eV. Of that relaxation, 0.23 eV is the correction for the cell's size, mostly for the ions' polarisation beyond it. The motion and its forces are only those within the cell. By the forces that set off that motion, the phonons' mean energy is 89 meV, and so the Huang–Rhys factor is 12. That makes the band 0.73 eV wide at half its height in the cold, and 0.75 eV at 300 K. The two states' parabolas cross 2.4 eV up, which is the classical barrier to capture without light. Any error in HSE06's gap passes into these energies. Stiff modes rule the phonons' mean energy, so the Huang–Rhys factor is a lower bound. The hole is taken from its band's edge, though by this method it first traps itself in this crystal, by perhaps 0.29 eV, which would lower the zero-phonon line by as much. In our tests of an earlier version of this method in GaN, emission peaks were 0.15 to 0.9 eV too low, or 4 to 26% of its gap.", "That near the conduction-band bottom, and at so high a charge, (−2/−4) may not lie in the gap at all, given the error of the correction for the cell's size. The search stops at a charge of −4, though the defect may have room for more electrons. So a level may be missing, and the formation energy too high where the Fermi level is high.", "H₂ and N₂ are taken as no richer than at 1000 K and 1 bar, and all else is at 0 K. With the Fermi level less than 0.09 eV below the conduction-band bottom its energy is below zero, so it would form until it had pushed the Fermi level back.", "The size correction reaches 3.6 eV in the first supercell, so the energy at a charge of −3 and −4 is less sure. By this method, the last electron at a charge of −4 is bound hardly more deeply, if at all, than one that traps itself in the perfect crystal, which gains 0.35 eV with its self-interaction avoided. So it may belong or pass to the host, and that charge may not be stable. The charge −1 is stable by only 0.03 eV, which is within this method's error, so it may not be stable at all. HSE06 often makes so wide a gap too narrow, by a few tenths of an eV or, in the widest, by over 2 eV, so levels may lie further from one edge or both than is given, and one just inside the true gap may be missed. The edges' error also passes into the formation energies of charged states, and of those with a shallow or localised carrier.", "The chemical potentials rest on energies at 0 K in r²SCAN, by our DFT code, of the elements, the host and any competing phases, each relaxed within its symmetry and searched for lower magnetic states in small cells. Those phases were picked from lists of known and predicted crystals by earlier calculations and learned potentials' estimates, so one may have been missed. Unmeasured cells that seem to be only the host with a little of the guest weren't counted."], "on HSE06": ["Our DFT code then relaxed the perfect cell and seven of the defect's structures in HSE06, on the same lattice. The perfect cell's atoms moved by up to 0.01 Å, which gained 0.01 eV, and the defect's structures were given the same moves beforehand. The valence-band top and the gap of 6.13 eV are HSE06's by our DFT code for the crystal's own cell, whose atoms were relaxed likewise, but on a k-mesh and with its symmetry kept. That hardly changed the gap.", "At each structure's end our DFT code searched for a lower electronic state, with the net spin free. The atoms were held in that search, so it can miss a state that is lower only once they have moved. For the states that count it found none more than 0.03 eV lower.", "With r²SCAN, VASP also relaxed the states that are stable or nearly so in a larger supercell, of 168 atoms whose images lie 13.4 Å apart, and corrected them likewise. That changed their energies by +0.02 eV at +2, +0.02 eV at +1, −0.04 eV at 0, +0.03 eV at −1, 0.00 eV at −2, +0.04 eV at −3 and +0.17 eV at −4. HSE06 wasn't run in that cell, and its energies at those charges are given the same changes. Any other charge takes the change of the nearest one that was repeated.", "As the Fermi level rises through the gap, the defect's charge goes from +2 to 0, then −2, then −4. (+2/0) lies 1.64 eV above the valence-band top and 4.49 eV below the conduction-band bottom. It takes more than one electron at once (negative U), and there the charge +1 lies 0.10 eV higher. (0/−2) lies 4.21 eV above the valence-band top and 1.92 eV below the conduction-band bottom. It takes more than one electron at once, but there the charge −1 lies 0.04 eV higher, so near that a negative U isn't shown. (−2/−4) lies 5.75 eV above the valence-band top and 0.38 eV below the conduction-band bottom. It takes more than one electron at once (negative U), and there the charge −3 lies 0.28 eV higher.", "Counting from the valence-band top, the study from r²SCAN's energies, in the same gap, has (+2/0) at 1.73 eV; (0/−1) at 4.26 eV; (−1/−2) at 4.33 eV; (−2/−4) at 5.90 eV.", "At a charge of +2, it has 3 Si at 1.92 to 1.99 Å, where N had 3 Si at 1.73 Å. At a charge of 0, it has 1 Si at 1.43 Å, where N had 3 Si at 1.73 Å (of which 2 Si are now 1.97 to 2.23 Å away), and lies 0.7 Å off the site. At a charge of −2, it has 2 Si at 1.53 to 1.67 Å, where N had 3 Si at 1.73 Å (of which 1 Si is now 2.54 Å away), and lies 1.2 Å off the site. At a charge of −4, it has 1 Si at 1.51 Å, where N had 3 Si at 1.73 Å (of which 2 Si are now 1.95 to 2.70 Å away), and lies 1.4 Å off the site, and one Si atom has moved 1.0 Å towards the defect's site.", "The defect's own relaxation in HSE06 gained 0.00 eV at +2, 0.01 eV at +1, 0.01 eV at 0, 0.01 eV at −1, 0.01 eV at −2, 0.01 eV at −3 and 0.02 eV at −4.", "The following capture's numbers are only for information, and aren't settled, since one of its two states isn't counted as stable. At a charge of −2 the defect can capture a hole from the valence-band top, which frees 4.17 eV. The atoms then move, by 2.5 amu^½ Å in mass-weighted distance, and give 1.12 eV to phonons, so the emission peaks at 3.05 eV. Of that relaxation, 0.22 eV is the correction for the cell's size, mostly for the ions' polarisation beyond it. The motion and its forces are only those within the cell. By the forces that set off that motion, the phonons' mean energy is 74 meV, and so the Huang–Rhys factor is 15. That makes the band 0.68 eV wide at half its height in the cold, and 0.72 eV at 300 K. The two states' parabolas cross 2.1 eV up, which is the classical barrier to capture without light. Any error in HSE06's gap passes into these energies. This capture is at the level (−1/−2), 4.17 eV above the valence-band top and 1.96 eV below the conduction-band bottom. That isn't among the levels above, since the state at a charge of −1 misses being stable by 0.04 eV where it comes nearest. In that state, with one unpaired electron and 45% of the atoms' spin on two Si, it has 2 Si at 1.45 to 1.75 Å, where N had 3 Si at 1.73 Å (of which 1 Si is now 2.40 Å away), and lies 0.8 Å off the site.", "The search stops at a charge of −4, though the defect may have room for more electrons. So a level may be missing where the Fermi level is high.", "In the study in r²SCAN, the last electron at a charge of −4 is bound hardly more deeply, if at all, than one that traps itself in the perfect crystal, which gains 0.35 eV with its self-interaction avoided. So it may belong or pass to the host, and that charge may not be stable. HSE06 often makes so wide a gap too narrow, by a few tenths of an eV or, in the widest, by over 2 eV, so levels may lie further from one edge or both than is given, and one just inside the true gap may be missed."], "on DD-RSH-CAM": ["Our DFT code then relaxed the perfect cell and seven of the defect's structures in DD-RSH-CAM, on the same lattice. The perfect cell's atoms moved by up to 0.02 Å, which gained 0.04 eV, and the defect's structures were given the same moves beforehand. The valence-band top and the gap of 7.26 eV are DD-RSH-CAM's by our DFT code for the crystal's own cell, whose atoms were relaxed likewise, but on a k-mesh and with its symmetry kept. That widened the gap by 0.02 eV. DD-RSH-CAM's share of exact exchange falls from 100% at short range to 25% at long range, which is the inverse of the crystal's electronic permittivity, and is half way between at 0.3 Å.", "At each structure's end our DFT code searched for a lower electronic state, with the net spin free. The atoms were held in that search, so it can miss a state that is lower only once they have moved. For the states that count it found none more than 0.03 eV lower.", "With r²SCAN, VASP also relaxed the states that are stable or nearly so in a larger supercell, of 168 atoms whose images lie 13.4 Å apart, and corrected them likewise. That changed their energies by +0.02 eV at +2, +0.02 eV at +1, −0.04 eV at 0, +0.03 eV at −1, 0.00 eV at −2, +0.04 eV at −3 and +0.17 eV at −4. DD-RSH-CAM wasn't run in that cell, and its energies at those charges are given the same changes. Any other charge takes the change of the nearest one that was repeated.", "As the Fermi level rises through the gap, the defect's charge goes from +2 to 0, then −1, then −2, then −4. (+2/0) lies 2.33 eV above the valence-band top and 4.93 eV below the conduction-band bottom. It takes more than one electron at once, but there the charge +1 lies 0.09 eV higher, so near that a negative U isn't shown. (0/−1) lies 4.94 eV above the valence-band top and 2.33 eV below the conduction-band bottom. (−1/−2) lies 4.97 eV above the valence-band top and 2.29 eV below the conduction-band bottom. (−2/−4) lies 6.46 eV above the valence-band top and 0.80 eV below the conduction-band bottom. It takes more than one electron at once (negative U), and there the charge −3 lies 0.31 eV higher.", "Counting from the valence-band top, the study from r²SCAN's energies, in HSE06's gap of 6.1 eV, has (+2/0) at 1.73 eV; (0/−1) at 4.26 eV; (−1/−2) at 4.33 eV; (−2/−4) at 5.90 eV. That puts (+2/0) 4.40 eV, (0/−1) 1.87 eV, (−1/−2) 1.80 eV and (−2/−4) 0.23 eV below HSE06's conduction-band bottom.", "At a charge of +2, it has 3 Si at 1.94 to 2.01 Å, where N had 3 Si at 1.73 Å. At a charge of 0, it has 1 Si at 1.42 Å, where N had 3 Si at 1.73 Å (of which 2 Si are now 2.00 to 2.26 Å away), and lies 0.7 Å off the site. At a charge of −1, with one unpaired electron and 46% of the atoms' spin on two Si, it has 2 Si at 1.45 to 1.78 Å, where N had 3 Si at 1.73 Å (of which 1 Si is now 2.40 Å away), and lies 0.8 Å off the site. At a charge of −2, it has 2 Si at 1.52 to 1.67 Å, where N had 3 Si at 1.73 Å (of which 1 Si is now 2.54 Å away), and lies 1.1 Å off the site. At a charge of −4, it has 1 Si at 1.50 Å, where N had 3 Si at 1.73 Å (of which 2 Si are now 1.97 to 2.71 Å away), and lies 1.4 Å off the site, and one Si atom has moved 1.0 Å towards the defect's site.", "The defect's own relaxation in DD-RSH-CAM gained 0.02 eV at +2, 0.02 eV at +1, 0.01 eV at 0, 0.03 eV at −1, 0.02 eV at −2, 0.02 eV at −3 and 0.03 eV at −4.", "The following capture's numbers are only for information, and aren't settled, since one of its two states isn't counted as stable. At a charge of +2 the defect can capture an electron from the conduction-band bottom, which frees 4.84 eV. The atoms then move, by 1.8 amu^½ Å in mass-weighted distance, and give 1.21 eV to phonons, so the emission peaks at 3.63 eV. Of that relaxation, 0.22 eV is the correction for the cell's size, mostly for the ions' polarisation beyond it. The motion and its forces are only those within the cell. By the forces that set off that motion, the phonons' mean energy is 76 meV, and so the Huang–Rhys factor is 16. That makes the band 0.71 eV wide at half its height in the cold, and 0.75 eV at 300 K. The two states' parabolas cross 2.7 eV up, which is the classical barrier to capture without light. Any error in DD-RSH-CAM's gap passes into these energies. This capture is at the level (+2/+1), 2.42 eV above the valence-band top and 4.84 eV below the conduction-band bottom. That isn't among the levels above, since the state at a charge of +1 misses being stable by 0.09 eV where it comes nearest. In that state, with one unpaired electron and 55% of the atoms' spin on three Si, it has 1 Si at 1.54 Å, where N had 3 Si at 1.73 Å (of which 2 Si are now 2.00 to 2.25 Å away), and lies 0.5 Å off the site.", "The search stops at a charge of −4, though the defect may have room for more electrons. So a level may be missing where the Fermi level is high.", "The charge −1 is stable by only 0.01 eV, which is within this method's error, so it may not be stable at all. In the study in r²SCAN, the last electron at a charge of −4 is bound hardly more deeply, if at all, than one that traps itself in the perfect crystal, which gains 0.35 eV with its self-interaction avoided. So it may belong or pass to the host, and that charge may not be stable."]}, "run_times": ["HSE06 single point, with a search for lower states, in our DFT code, 2 runs (84 atoms): 182 to 286 s each on 8 vCPUs (AMD EPYC).", "HSE06 relaxation, with a search for lower states, in our DFT code (84 atoms): 9 s on one H200.", "HSE06 band edges of the host in our DFT code (28 atoms): 16 s on 16 vCPUs (AMD EPYC).", "HSE06 relaxation of the host's own cell in our DFT code (28 atoms): 45 s on 8 vCPUs (AMD EPYC).", "HSE06 band edges of the host in our DFT code (28 atoms): 135 s on 8 vCPUs (Intel Xeon).", "HSE06 relaxation, with a search for lower states, in our DFT code, 8 runs (84 atoms): 197 to 1,451 s each on 8 vCPUs (AMD EPYC, Intel Xeon).", "DD-RSH-CAM single point, with a search for lower states, in our DFT code, 2 runs (84 atoms): 237 to 949 s each on 8 vCPUs (AMD EPYC, Intel Xeon).", "DD-RSH-CAM relaxation, with a search for lower states, in our DFT code (84 atoms): 12 s on one H200.", "DD-RSH-CAM band edges of the host in our DFT code (28 atoms): 34 s on 16 vCPUs (AMD EPYC).", "DD-RSH-CAM relaxation of the host's own cell in our DFT code (28 atoms): 90 s on 8 vCPUs (AMD EPYC).", "DD-RSH-CAM band edges of the host in our DFT code (28 atoms): 92 s on 8 vCPUs (AMD EPYC).", "DD-RSH-CAM relaxation, with a search for lower states, in our DFT code, 8 runs (84 atoms): 373 to 2,101 s each on 8 vCPUs (Intel Xeon).", "HSE06 single point of a reference in our DFT code, 2 runs (2 atoms): 5 to 8 s each on 8 vCPUs (AMD EPYC).", "r²SCAN single point, with a search for lower states, in our DFT code, 6 runs (84 atoms): 33 to 108 s each on 8 vCPUs (AMD EPYC, Intel Xeon).", "r²SCAN single point of a reference in our DFT code, 2 runs (2 atoms): 3 to 4 s each on 8 vCPUs (AMD EPYC).", "G₀W₀ of the host in our DFT code (28 atoms): 11 s on 16 vCPUs (AMD EPYC).", "G₀W₀ of a doped supercell in our DFT code, 4 runs (84 atoms): 51 to 611 s each on 16 vCPUs (Intel Xeon)."]}